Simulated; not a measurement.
{"formula": "Ba5TeSe4", "space_group": "Immm", "property": "band gap", "method": {"name": "HSE06, without phonons or spin–orbit coupling, but for the values that name the coupling", "program": "dft", "known_error": "In our tests on 150 semiconductors to which it gave 1 to 4 eV, HSE06 missed the measured gap by 0.3 eV on average, and was up to about 1 eV too narrow in ionic ones."}, "notes": ["The change that spin–orbit coupling makes to the gap is from HSE06 made self-consistent with it.", "In our tests on 16 gaps under 4 eV, HSE06 with the coupling was 0.2 eV narrower than measured on average, and it can be 1 eV narrower in an ionic crystal.", "Coordinates of k are in the reciprocal axes of the conventional cell."], "values": {"band_gap_eV": 2.56, "gap_type": "indirect", "valence_top_at": "Γ", "conduction_bottom_at": "zone-boundary point k = (0.5, 0, 0.5)", "least_direct_gap_eV": 2.64, "least_direct_gap_at": "zone-boundary point k = (0, 0, 1)", "band_gap_with_spin_orbit_eV": 2.36, "least_direct_gap_with_spin_orbit_eV": 2.47}, "structure": {"cell": {"a": 4.723, "b": 6.708, "c": 23.667}, "sites": [["Ba", "2a", 0, 0, 0], ["Ba", "4i", 0, 0, 0.1987], ["Ba", "4i", 0, 0, 0.3934], ["Te", "2d", 0.5, 0, 0.5], ["Se", "4j", 0.5, 0, 0.1009], ["Se", "4j", 0.5, 0, 0.2971]], "relaxed_in": "r²SCAN+rVV10", "starting_structure": "a calculated one from the Alexandria database"}, "ground_state": {"method": "r²SCAN+rVV10", "program": "dft", "energy_above_hull_meV_per_atom": 14, "band_gap_eV": 2.1, "band_gap_with_spin_orbit_eV": 1.92, "magnetic_order": "none"}, "run_times": {"this_property": ["HSE06 single point with band energies, 2 runs (10 atoms): 21 s (15 k-points, bands at 2 k-points) and 34 s (25 k-points, bands at 6 k-points) on 16 vCPUs (AMD EPYC).", "HSE06+SOC single point with band energies (10 atoms, 15 k-points, bands at 2 k-points): 65 s on 32 vCPUs (AMD EPYC).", "Together these used 49 vCPU-minutes."]}}